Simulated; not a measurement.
{"formula": "Mg2CdZn2Se5", "space_group": "Imm2", "property": "Seebeck coefficient against doping and temperature", "of": {"carriers": "holes"}, "method": {"name": "Boltzmann equation at a constant relaxation time, on r²SCAN's bands with spin–orbit coupling and without rVV10", "program": "The DFT code and BoltzTraP2 26.3.1", "known_error": "In our only tests with gaps over 1 eV in r²SCAN, on three oxides and TiCoSb, whose gaps reach 2.2 eV, it fell short of all 14 measured coefficients, typically by a third. Our checks add no k-points between the lines that a note describes, so a value can occasionally be off by several times what they show, above all where many bands cross near an edge, as in a supercell."}, "notes": ["Each mass is that of one parabolic band with as many holes and the same conductivity or Seebeck coefficient.", "While one sign of carrier conducts, the coefficient depends on how the relaxation time changes with energy, and not on its length. The second set of values has scattering in proportion to the density of states, which in doped crystals missed measurements by more, nearly always falling short, and sometimes had the wrong sign.", "Doping only moves the Fermi level in the static crystal's bands, which is crude at 10²¹ per cm³. Phonon drag and polarons are left out, and whether the crystal can be so doped or so heated isn't calculated.", "The remaining notes are on the crystal's structure and ground state.", "The gap in r²SCAN+rVV10 is typically 20 to 30% too narrow, by our tests."], "caution": "Some of these results are doubtful; see the notes after them.", "values": {"net_doping_per_cm3": [1e+18, 1e+19, 1e+20, 1e+21], "seebeck_coefficient_microvolt_per_K": {"300 K": [504, 306, 119, 35], "600 K": [582, 385, 194, 74], "900 K": [642, 444, 252, 111]}, "seebeck_coefficient_with_scattering_by_density_of_states_microvolt_per_K": {"300 K": [464, 270, 93, 1], "600 K": [539, 341, 148, 13], "900 K": [584, 386, 191, 35]}, "seebeck_coefficient_by_axis_microvolt_per_K": {"a": {"300 K": [500, 303, 112, 21], "600 K": [568, 370, 176, 51], "900 K": [619, 421, 227, 88]}, "b": {"300 K": [551, 375, 316, 65], "600 K": [769, 570, 365, 121], "900 K": [786, 587, 383, 163]}, "c": {"300 K": [517, 320, 137, 45], "600 K": [608, 410, 220, 88], "900 K": [670, 472, 280, 123]}}, "conductivity_over_relaxation_time_1e18_per_ohm_m_s": {"300 K": [0.044, 0.43, 3.8, 21], "600 K": [0.035, 0.35, 3.2, 21], "900 K": [0.029, 0.29, 2.7, 20]}, "conductivity_over_relaxation_time_by_axis_1e18_per_ohm_m_s": {"a": {"300 K": [0.1, 1.0, 9.0, 33], "600 K": [0.078, 0.77, 6.9, 32], "900 K": [0.059, 0.58, 5.4, 31]}, "b": {"300 K": [0.001, 0.0098, 0.1, 9.4], "600 K": [0.0029, 0.029, 0.36, 9.2], "900 K": [0.0052, 0.053, 0.58, 9.0]}, "c": {"300 K": [0.025, 0.25, 2.4, 21], "600 K": [0.024, 0.24, 2.3, 20], "900 K": [0.022, 0.22, 2.2, 20]}}, "fermi_level_below_the_valence_band_top_eV": {"300 K": [-0.09, -0.03, 0.05, 0.27], "600 K": [-0.24, -0.11, 0.02, 0.26], "900 K": [-0.41, -0.23, -0.04, 0.23]}, "conductivity_mass_in_electron_masses": {"300 K": [0.65, 0.66, 0.73, 1.3], "600 K": [0.81, 0.81, 0.88, 1.4], "900 K": [0.98, 0.98, 1.0, 1.4]}, "seebeck_mass_in_electron_masses": {"300 K": [1.1, 1.1, 0.96, 1.2], "600 K": [1.0, 0.99, 0.98, 1.3], "900 K": [1.1, 1.1, 1.1, 1.4]}, "highest_power_factor_over_relaxation_time_1e10_W_per_m_K2_s": {"300 K": 6.1, "600 K": 12, "900 K": 24}, "doping_at_that_power_factor_per_cm3": {"300 K": 5e+19, "600 K": 2e+20, "900 K": 1e+21}, "seebeck_coefficient_at_that_power_factor_microvolt_per_K": {"300 K": 170, "600 K": 162, "900 K": 111}, "gap_of_these_bands_eV": 1.95}, "structure": {"cell": {"a": 4.116, "b": 20.595, "c": 5.891}, "sites": [["Mg", "4d", 0, 0.2003, 0], ["Cd", "2a", 0, 0, 0.0048], ["Zn", "4d", 0, 0.4004, 0.0013], ["Se", "2b", 0, 0.5, 0.2265], ["Se", "4d", 0, 0.1029, 0.2705], ["Se", "4d", 0, 0.3035, 0.2442]], "relaxed_in": "r²SCAN+rVV10", "starting_structure": "a calculated one, made by putting other elements into a structure from the Materials Project or the Crystallography Open Database and relaxing it with the learned potential PET-OMat"}, "ground_state": {"method": "r²SCAN+rVV10", "program": "dft", "energy_above_hull_meV_per_atom": 21, "magnetic_order": "none"}, "notes_on_the_results": {"notes": ["The bands have a gap of 1.95 eV, against a gap of 2.00 eV without spin–orbit coupling.", "Within 0.3 eV of their top, the valence bands have maxima at Γ (one valley) and at Γ (one valley, 0.13 eV lower).", "The sums count the calculated bands' states within 1.2 eV of the band edges, with BoltzTraP2's limit on the Fermi function's argument (fd._FD_XMAX) set to 60. For the second set, our script finds the mean squared velocity at each energy in bins of 0.005 meV, on up to eight randomly shifted k-meshes.", "BoltzTraP2 interpolated the bands from 539 k-points that symmetry leaves distinct, and misses further points near the edges by about 1 meV. The crystal's lattice planes lie up to 10.3 Å apart, so each k-point near a band edge was put on a line of 16 across the zone, at right angles to those planes. As a check, the sums were repeated with lines of half as many, and with a Fourier series that is smoother from one line to the next, each time with other random shifts. That changes the given tables of Seebeck coefficients and conductivities by 1% or less, with a coefficient's size taken as at least 86 μV/K and at most 500.", "The values without an axis are for grains of all orientations side by side. It can conduct under 5% as well along b as it does at best, so the coefficient there is of little use.", "The highest power factor is sought among the dopings of 10¹⁷ to 10²¹ per cm³ that give the coefficient the carriers' own sign, and leave the Fermi level within 0.5 eV of the gap. At 900 K it is still rising at one of those limits."]}, "run_times": {"this_property": ["r²SCAN single point, 2 runs (10 atoms): 15 s (160 k-points) and 21 s (40 k-points) on 4 vCPUs (AMD EPYC).", "r²SCAN single point with band energies, 2 runs (10 atoms, 40 k-points): 7 s (bands at 8 k-points) and 20 s (bands at 60 k-points) on 4 vCPUs (AMD EPYC 9R45).", "r²SCAN+SOC single point with band energies, 5 runs (10 atoms, 40 k-points): from 27 s (bands at 40 k-points) to 2.6 min (bands at 201 k-points) on 16 vCPUs, summing to 5.9 min.", "r²SCAN+SOC single point with band energies (10 atoms, 40 k-points, bands at 4 k-points): 33 s on 4 vCPUs (AMD EPYC).", "BoltzTraP2, band interpolation and Boltzmann transport, 3 runs (10 atoms, 14 bands): from 22 s to 38 s (both of those: 539 irreducible k-points) on 4 vCPUs (AMD EPYC), summing to 91 s.", "BoltzTraP2, band interpolation and search for valleys (10 atoms, 14 bands, 144 irreducible k-points): 8 s on 4 vCPUs (AMD EPYC).", "Together these used 1.8 vCPU-hours."]}}